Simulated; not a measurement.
{"formula": "HfTe2", "space_group": "P-3m1", "property": "shifts of the vibrations at Γ with pressure", "method": {"name": "harmonic modes at Γ, from force constants by displacements in r²SCAN+rVV10, in cells with 2% less and more volume, with the shape and atoms relaxed", "program": "The DFT code, with our own scripts for the modes and their slopes", "known_error": "In our only test on a metal, Sb, the slope was nearly twice the measured one, while in 14 insulators without moments, half of 62 measured slopes, all under 10 cm⁻¹ per GPa, were met within 0.4."}, "notes": ["A Grüneisen parameter is −d ln ν/d ln V, and a slope is that times the frequency over the bulk modulus, both at zero pressure and 0 K.", "In our tests, two codes' Grüneisen parameters differed by up to 0.15 for lines above 170 cm⁻¹, and mostly by up to 0.4 for those from 90 to 150, and none under 90 was compared. For a line near 90 cm⁻¹ that pressure softens fast, they were −5.9 and −4.4.", "The k-points can move a metal's low modes far: in our tests a denser mesh raised one by half in one metal, and made a large imaginary one real in another.", "The values leave out spin–orbit coupling."], "caution": "Some of these results are doubtful; see the notes after them.", "structure": {"cell": {"a": 3.977, "c": 6.757}, "sites": [["Hf", "1a", 0, 0, 0], ["Te", "2d", "1/3", "2/3", 0.258]], "relaxed_in": "r²SCAN+rVV10", "starting_structure": "a calculated one from the Materials Project"}, "values": {"highest_mode_slope_cm-1_per_GPa": 3.6, "highest_mode_gruneisen_parameter": 0.49, "least_gruneisen_parameter_of_modes_from_50_cm-1": 0.4, "modes": [{"frequency_cm-1": 94, "symmetry": "Eu", "allowed_in": "infrared", "gruneisen_parameter": 1.3, "slope_cm-1_per_GPa": 5.0, "kinetic_energy_and_motion": "Hf 59%, Te 41%; stretches Hf–Te"}, {"frequency_cm-1": 107, "symmetry": "Eg", "allowed_in": "Raman", "gruneisen_parameter": 0.4, "slope_cm-1_per_GPa": 1.9, "kinetic_energy_and_motion": "Te 100%"}, {"frequency_cm-1": 148, "symmetry": "A1g", "allowed_in": "Raman", "gruneisen_parameter": 0.7, "slope_cm-1_per_GPa": 4.4, "kinetic_energy_and_motion": "Te 100%"}, {"frequency_cm-1": 181, "symmetry": "A2u", "allowed_in": "infrared", "gruneisen_parameter": 0.49, "slope_cm-1_per_GPa": 3.6, "kinetic_energy_and_motion": "Hf 59%, Te 41%; stretches Hf–Te"}], "bulk_modulus_GPa": 25, "percent_change_of_axes_for_1_percent_of_volume": {"a": 0.2, "c": 0.6}}, "ground_state": {"method": "r²SCAN+rVV10", "program": "dft", "energy_above_hull_meV_per_atom": 0, "magnetic_order": "none"}, "notes_on_the_results": {"notes": ["If it's really a metal, free electrons largely hide the infrared lines.", "A separate calculation of its harmonic spectrum, by frozen waves, found no imaginary mode at its own wavevectors.", "The remaining notes are on the crystal's structure and ground state.", "Spin–orbit coupling takes the ground state's density of states at the Fermi level from 0.12 to 0.21 per eV per atom."]}, "run_times": {"this_property": ["r²SCAN+rVV10 relaxation in a fixed cell, 7 runs (3 atoms, 2,890 k-points): from 9 s (1 step) to 42 s (4 steps) on 16 vCPUs, summing to 2.5 min.", "r²SCAN+rVV10 finite-difference Γ-point phonons with their ground state, 3 runs (3 atoms, 2,890 k-points): 39 s to 2.0 min each on 16 vCPUs, summing to 3.9 min.", "Together these used 1.7 vCPU-hours."]}}